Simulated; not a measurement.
{"formula": "Sc2Mg3Ru", "space_group": "P4/mmm", "property": "Bader charges", "method": {"name": "r²SCAN, with Bader's analysis of the density", "program": "our DFT code", "known_error": "In our tests on over 100 crystals, our DFT code's and VASP's mean charges of an element differed by 0.01 e in the median, and by about 0.3 e at most, in perchlorates, where our DFT code's match a calculation with all the electrons."}, "notes": ["Sites are numbered by element in the order of the structure's list, and are given only where an element's atoms differ by 0.05 e or more.", "A Bader charge is not an oxidation state: in a salt it's usually smaller, and in an alloy it also counts how the atoms share the space.", "Our own script averages the atoms' charges, and gives any maximum of the density on a bond between two like atoms of a non-metal or metalloid to those atoms.", "Electrons between the atoms, as in an electride, count as an atom's unless the density has a maximum there."], "values": {"mean_charges_e": {"Sc": 1.35, "Mg": -0.11, "Ru": -2.37}, "charges_of_unlike_sites_e": {"Mg1": -0.35, "Mg2": 0.01}, "mean_basin_volumes_Å3": {"Sc": 13.0, "Mg": 23.4, "Ru": 29.7}}, "structure": {"cell": {"a": 3.235, "c": 12.012}, "sites": [["Sc", "2g", 0, 0, 0.373], ["Mg", "1a", 0, 0, 0], ["Mg", "2h", 0.5, 0.5, 0.1755], ["Ru", "1d", 0.5, 0.5, 0.5]], "relaxed_in": "r²SCAN", "starting_structure": "a calculated one, made by putting other elements into a structure from the Materials Project or the Crystallography Open Database and relaxing it with the learned potential PET-OMat"}, "ground_state": {"method": "r²SCAN", "program": "our DFT code", "energy_above_hull_meV_per_atom": 0, "magnetic_order": "none"}, "run_times": {"this_property": ["Our DFT code, r²SCAN single point with Bader charges (6 atoms, 676 k-points): 17 s on 4 vCPUs (AMD EPYC)."]}}